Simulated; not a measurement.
{"formula": "CsFe2S3", "space_group": "Cmcm", "property": "band gap", "method": {"name": "HSE06, without phonons or spin–orbit coupling", "program": "dft", "known_error": "In our tests on 44 magnetic insulators of 3d metals, HSE06 missed the measured gap, mostly an edge of absorption, by 0.7 eV on average, and was usually too wide."}, "notes": ["Whether the gap is direct is judged in the zone of the magnetic cell, which is twice as large as the crystal's primitive cell and folds its bands.", "HSE06 can open a false gap in a magnetic chalcogenide, pnictide or intermetallic compound of V, Cr, Fe, Co or Ni that is really a metal, or make a real gap far too wide: in one of our tests three times the measured one.", "The remaining notes are on the crystal's structure and ground state.", "r²SCAN+rVV10 can choose the wrong magnetic order, or give one to a crystal that really has none."], "structure": {"cell": {"a": 9.443, "b": 11.457, "c": 5.501}, "sites": [["Cs", "4c", 0, 0.1656, 0.25], ["Fe", "8e", 0.3594, 0, 0], ["S", "4c", 0, 0.614, 0.25], ["S", "8g", 0.2325, 0.8918, 0.25]], "relaxed_in": "r²SCAN+rVV10", "starting_structure": "a measured one from the Crystallography Open Database"}, "values": {"band_gap_eV": 2.48, "gap_type": "direct", "least_direct_gap_eV": 2.48}, "ground_state": {"method": "r²SCAN+rVV10", "program": "dft", "energy_above_hull_meV_per_atom": 0, "band_gap_eV": 1.37, "magnetic_order": "antiferromagnetic"}, "run_times": {"this_property": ["HSE06 single point with band energies (24 atoms, 12 k-points, bands at 8 k-points, spin-polarised): 1.9 min on 16 vCPUs (AMD EPYC)."]}}